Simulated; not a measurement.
{"formula": "Pt3Ge", "space_group": "I4/mcm", "property": "electron–phonon coupling and superconductivity", "method": {"name": "An attempt at harmonic phonons and their coupling to the electrons by linear response in PBEsol, with spin–orbit coupling", "program": "dft", "known_error": "In our tests on 11 heavy superconductors it gave 0.4 to 3.4 times the measured transition temperatures, and typically 0.8 times."}, "notes": ["The second relaxation has no spin–orbit coupling.", "It's in PBEsol since the DFT code's linear response in r²SCAN doesn't take spin–orbit coupling.", "The remaining notes are on the crystal's structure and ground state.", "A real form can lie above another if it is made at high pressure or temperature. DFT can also misrank two forms, as r²SCAN puts rutile above anatase, and hcp Co above bcc."], "caution": "The crystal's structure or ground state is in some doubt; see the notes after the results.", "structure": {"cell": {"a": 5.531, "c": 7.988}, "sites": [["Pt", "4a", 0, 0, 0.25], ["Pt", "8h", 0.1914, 0.6914, 0], ["Ge", "4b", 0, 0.5, 0.25]], "relaxed_in": "r²SCAN", "starting_structure": "a calculated one from the Materials Project"}, "values": {"electron_phonon_coupling_lambda": null, "superconducting_temperature_K": null}, "ground_state": {"method": "r²SCAN", "program": "dft", "energy_above_hull_meV_per_atom": 13, "magnetic_order": "none"}, "notes_on_the_results": {"notes": ["No value is given. In PBEsol it has an imaginary harmonic phonon, of 3.2i meV at Γ. The crystal may distort, or be held by its atoms' own motion, or the functional may be wrong. A mode this small can also come from too few k-points. Over the two modes of that frequency, Pt has 66% of the atoms' mean square displacement and Ge 34%. That displacement is 57% in the plane of a and b and 43% along c. Of the mean square motion between Pt and its nearest neighbours (Pt and Ge), 30% is along the bonds and the rest across them. The run stops at the first phonon past about 2.5i meV, so any that it hadn't reached may be more strongly imaginary. For the linear response, the crystal was first relaxed again in PBEsol, where its volume is 1.6% smaller.", "The remaining notes are on the crystal's structure and ground state.", "Another structure of this formula, one built by analogy with a form of Pt₃Si, in space group C2/m, lies 11 meV per atom below the crystal.", "Spin–orbit coupling takes the ground state's density of states at the Fermi level from 0.17 to 0.20 per eV per atom."]}, "run_times": {"this_property": ["PBEsol single point, 2 runs (8 atoms): 6 s (75 k-points) and 11 s (9×9×9 k-mesh) on 4 vCPUs (AMD EPYC).", "PBEsol relaxation (8 atoms, 7×7×7 k-mesh, 5 steps): 13 s on 4 vCPUs (AMD EPYC).", "PBEsol+SOC DFPT electron–phonon coupling with its ground state, Boltzmann resistivity and Eliashberg equations, stopped early after an imaginary phonon (8 atoms, 128 k-points, 16-point q-mesh): 3.1 min on 60 vCPUs (Intel Xeon).", "Together these used 3.1 vCPU-hours."]}}